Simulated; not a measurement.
{"formula": "Mn3GaC", "space_group": "Pm-3m", "property": "magnetocrystalline anisotropy and orbital moments", "method": {"name": "r²SCAN with spin–orbit coupling, in the projected form, by second variation, summed by tetrahedra, without the spins' canting", "program": "dft", "known_error": "On 20 ferromagnetic metals in our tests, given their measured structures and orders, it had the measured easy direction for 16 and the anisotropy constant within a factor of two for 10, but another order can reverse its sign. r²SCAN has no unique form for spins that can tilt. On 60 random magnets with small cells, in the DFT code but with smearing, older PAW data and coarser k-meshes, the spin–orbit part in its multicollinear form, which we trust less, differed from the projected form's by a median of 21%, and had the other sign for 6."}, "notes": ["The anisotropy is for 0 K, and includes the dipolar energy. We haven't tested the orbital moments against measurements.", "The remaining notes are on the crystal's structure and ground state.", "A non-collinear magnetic order, of which none was calculated, may be lower.", "r²SCAN can give a metal moments that are too large, or that the real one lacks, and can choose the wrong order.", "r²SCAN's large moments on Mn made several metals' volumes over 5% too large in our tests."], "caution": "The crystal's structure or ground state is in some doubt; see the notes after the results.", "values": {"anisotropy_constant_MJ_per_m3": -1.38, "anisotropy_energy_meV_per_magnetic_atom": -0.18, "easy_plane_at_right_angles_to": "c", "direction_is_clear_of_the_k_point_error": true, "orbital_moments_μB": {"spins along c": {"Mn": 0.007, "Ga": -0.002, "C": -0.003}, "spins along a": {"Mn": 0.009, "Ga": -0.001, "C": -0.001}}}, "structure": {"cell": {"a": 3.978}, "sites": [["Mn", "3c", 0, 0.5, 0.5], ["Ga", "1a", 0, 0, 0], ["C", "1b", 0.5, 0.5, 0.5]], "relaxed_in": "r²SCAN", "starting_structure": "a measured one from the Crystallography Open Database"}, "ground_state": {"method": "r²SCAN", "program": "dft", "energy_above_hull_meV_per_atom": 0, "magnetic_order": "antiferromagnetic", "kind_of_order_is_decided_in_this_method": false}, "notes_on_the_results": {"notes": ["In the calculated order, spins are opposed in 1/3 of the Mn–Mn pairs at 2.81 Å and in 1/3 at 3.98 Å. The real crystal's pattern can be another.", "Spin–orbit coupling is added to the collinear state by second variation. In r²SCAN the spin moments within atomic spheres are Mn ±3.08 and ±2.76; Ga ±0.07; C ±0.10 μB.", "The spins lie in the plane at right angles to c. Along c they cost 0.180 meV per magnetic atom more, so K = −1.38 MJ/m³, to within about 0.01 from the k-points and how they are summed. The order has less symmetry than the crystal, and this is for the domain whose spins are reversed by the shortest step along c and kept by that along a.", "In meV per magnetic atom, the energy along a less that along c is made of −0.043 from spin–orbit coupling in second variation with smearing, +0.000 from removing the smearing and −0.137 from the dipolar fields between the atoms (without a sample's shape). Half the change in each element's spin–orbit energy is Mn −0.038, Ga −0.005, C +0.000. That splits what two elements cause together equally between them, and would add up to the first part if second order were exact.", "Orbital moments are means over a site's atoms, projected on orthogonalised (Löwdin) atomic orbitals, in second variation, and positive where parallel to the atom's spin.", "The dipolar part is summed over the spin density of the run without spin–orbit coupling. It leaves out each atom's field on itself, taking an atom to be all the points that lie nearest to it. With touching spheres as the atoms, it would be −0.136 meV per magnetic atom, in place of −0.137.", "In its projected form, r²SCAN sees the spin density only along the direction that is being tested, so a tilt of the spins away from that direction has no exchange field. Symmetry lets the spins cant when they lie along some of these directions. The projected form leaves out the energy of that canting, which can exceed the whole anisotropy, and reverse its sign.", "The finest k-mesh has 3,240 points. The directions' energies are summed on it by tetrahedra, which have no smearing but converge more slowly with the k-mesh. The density, the spin and orbital moments and the elements' shares have a Gaussian smearing of 0.1 eV. The PAW data and the cutoff, of 528 eV, are the defaults of the DFT code.", "The remaining notes are on the crystal's structure and ground state.", "Its volume ends 6% larger than in the measured structure from which it began, which is beyond the usual error.", "In its magnetic order, a distortion strains the crystal by up to 1.9% and shifts atoms by up to 0.03 Å, which is averaged out in the structure that is given."]}, "run_times": {"this_property": ["r²SCAN single point (10 atoms, 405 k-points, spin-polarised): 59 s on 4 vCPUs (Intel Xeon).", "NumPy and SciPy, dipolar sum over the spin density: 10 s on 4 vCPUs (Intel Xeon).", "r²SCAN single point with force-theorem magnetic anisotropy, continued from the converged state (10 atoms, 405 k-points, 3,240-point k-mesh for the non-self-consistent bands, spin-polarised): 7.5 min on 4 vCPUs (Intel Xeon).", "Together these used 34 vCPU-minutes."]}}